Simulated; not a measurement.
{"formula": "BaLaAu2", "space_group": "P4/mmm", "property": "Bader charges", "method": {"name": "r²SCAN, with Bader's analysis of the density", "program": "our DFT code", "known_error": "In our tests on over 100 crystals, our DFT code's and VASP's mean charges of an element differed by 0.01 e in the median, and by about 0.3 e at most, in perchlorates, where our DFT code's match a calculation with all the electrons."}, "notes": ["A Bader charge is not an oxidation state: in a salt it's usually smaller, and in an alloy it also counts how the atoms share the space.", "Our own script averages the atoms' charges, and gives any maximum of the density on a bond between two like atoms of a non-metal or metalloid to those atoms.", "Electrons between the atoms, as in an electride, count as an atom's unless the density has a maximum there.", "The values leave out spin–orbit coupling."], "structure": {"cell": {"a": 3.875, "c": 7.827}, "sites": [["Ba", "1a", 0, 0, 0], ["La", "1b", 0, 0, 0.5], ["Au", "2h", 0.5, 0.5, 0.2936]], "relaxed_in": "r²SCAN", "starting_structure": "a calculated one from the Alexandria database"}, "values": {"mean_charges_e": {"Ba": 1.2, "La": 1.52, "Au": -1.36}, "mean_basin_volumes_Å3": {"Ba": 28.4, "La": 22.2, "Au": 33.5}}, "ground_state": {"method": "r²SCAN", "program": "our DFT code", "energy_above_hull_meV_per_atom": 33, "magnetic_order": "none"}, "notes_on_the_results": {"notes": ["The remaining notes are on the crystal's structure and ground state.", "Another structure of this formula, one from OQMD in space group Pmn2_1, lies 10 meV per atom below the crystal."]}, "run_times": {"this_property": ["Our DFT code, r²SCAN single point with Bader charges (4 atoms, 1,728 k-points): 29 s on 4 vCPUs (Intel Xeon)."]}}